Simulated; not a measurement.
{"formula": "InNbO4", "space_group": "Pnc2", "property": "Raman spectrum", "method": {"name": "harmonic modes at Γ, from force constants, Born charges and Raman tensors by perturbation theory in r²SCAN, with Placzek's formula for a powder's areas at 532 nm and 300 K, off resonance", "program": "The DFT code, with our own scripts for the modes, their symmetries and their areas", "known_error": "In our tests on 40 insulators, half of 110 measured Raman lines were met within 1.4%, and nine in ten within 7%; the line of largest area was the one that is measured strongest in 8 of 10 crystals (whose spectra we took from memory), and no efficiency was set against a measured one."}, "notes": ["Strongest means of largest area. Widths aren't calculated, and a narrow line may stand taller.", "Only a few kinds of bond are examined in naming a mode's motion, so it may also stretch others.", "Polar modes are given at their transverse frequencies, with only the Raman area that is scattered within about 15 cm⁻¹ of those. Their longitudinal and oblique waves scatter at other frequencies, and are left out of the lines, the total and the shares.", "Stability away from Γ wasn't calculated.", "The remaining notes are on the crystal's structure and ground state.", "In a wide-gap oxide of Ti, V, Nb, Ta, Mo or W, the gap in r²SCAN is typically 0 to 15% below the measured edge of absorption, by our tests."], "caution": "Some of these results are doubtful; see the notes after them.", "values": {"lines_allowed_by_symmetry": 33, "strongest_line_cm-1": 411, "strongest_line_percent_of_area": 23, "strongest_line_efficiency_1e-9_per_cm_per_sr": 300, "total_efficiency_1e-9_per_cm_per_sr": 1300, "lines": [{"frequency_cm-1": 128, "symmetry": "B1", "area_percent_of_strongest": "<1", "kinetic_energy_and_motion": "In 67%, Nb 24%"}, {"frequency_cm-1": 134, "symmetry": "A1", "area_percent_of_strongest": 4, "kinetic_energy_and_motion": "In 45%, Nb 42%"}, {"frequency_cm-1": 144, "symmetry": "B2", "area_percent_of_strongest": 5, "kinetic_energy_and_motion": "In 64%, O 27%"}, {"frequency_cm-1": 165, "symmetry": "B2", "area_percent_of_strongest": 1, "kinetic_energy_and_motion": "In 56%, O 28%, Nb 16%"}, {"frequency_cm-1": 176, "symmetry": "B1", "area_percent_of_strongest": "<1", "kinetic_energy_and_motion": "O 72%, Nb 18%"}, {"frequency_cm-1": 188, "symmetry": "A2", "area_percent_of_strongest": 4, "kinetic_energy_and_motion": "In 84%"}, {"frequency_cm-1": 191, "symmetry": "B1", "area_percent_of_strongest": 3, "kinetic_energy_and_motion": "O 71%, In 21%"}, {"frequency_cm-1": 211, "symmetry": "B2", "area_percent_of_strongest": 31, "kinetic_energy_and_motion": "Nb 60%, O 20%, In 20%"}, {"frequency_cm-1": 228, "symmetry": "B2", "area_percent_of_strongest": 14, "kinetic_energy_and_motion": "Nb 51%, O 42%"}, {"frequency_cm-1": 230, "symmetry": "A2", "area_percent_of_strongest": 14, "kinetic_energy_and_motion": "Nb 61%, O 25%"}, {"frequency_cm-1": 245, "symmetry": "A1", "area_percent_of_strongest": 10, "kinetic_energy_and_motion": "O 93%"}, {"frequency_cm-1": 260, "symmetry": "B1", "area_percent_of_strongest": 9, "kinetic_energy_and_motion": "O 62%, Nb 27%"}, {"frequency_cm-1": 302, "symmetry": "B1", "area_percent_of_strongest": 7, "kinetic_energy_and_motion": "In 39%, O 34%, Nb 27%"}, {"frequency_cm-1": 303, "symmetry": "A1", "area_percent_of_strongest": 23, "kinetic_energy_and_motion": "O 85%, Nb 15%"}, {"frequency_cm-1": 304, "symmetry": "A2", "area_percent_of_strongest": 1, "kinetic_energy_and_motion": "O 92%"}, {"frequency_cm-1": 305, "symmetry": "B2", "area_percent_of_strongest": 10, "kinetic_energy_and_motion": "O 88%"}, {"frequency_cm-1": 365, "symmetry": "A2", "area_percent_of_strongest": 10, "kinetic_energy_and_motion": "O 95%"}, {"frequency_cm-1": 386, "symmetry": "B1", "area_percent_of_strongest": 6, "kinetic_energy_and_motion": "O 92%"}, {"frequency_cm-1": 395, "symmetry": "B1", "area_percent_of_strongest": 5, "kinetic_energy_and_motion": "O 71%, Nb 22%"}, {"frequency_cm-1": 411, "symmetry": "A1", "area_percent_of_strongest": 100, "kinetic_energy_and_motion": "O 100%"}, {"frequency_cm-1": 423, "symmetry": "B2", "area_percent_of_strongest": 18, "kinetic_energy_and_motion": "O 96%"}, {"frequency_cm-1": 429, "symmetry": "A2", "area_percent_of_strongest": 1, "kinetic_energy_and_motion": "O 97%"}, {"frequency_cm-1": 456, "symmetry": "A1", "area_percent_of_strongest": 23, "kinetic_energy_and_motion": "O 92%"}, {"frequency_cm-1": 466, "symmetry": "B2", "area_percent_of_strongest": 14, "kinetic_energy_and_motion": "O 88%; stretches Nb–O"}, {"frequency_cm-1": 510, "symmetry": "B2", "area_percent_of_strongest": 8, "kinetic_energy_and_motion": "O 91%"}, {"frequency_cm-1": 549, "symmetry": "B1", "area_percent_of_strongest": 5, "kinetic_energy_and_motion": "O 82%, Nb 18%; stretches Nb–O"}, {"frequency_cm-1": 555, "symmetry": "A2", "area_percent_of_strongest": "<1", "kinetic_energy_and_motion": "O 100%"}, {"frequency_cm-1": 594, "symmetry": "A1", "area_percent_of_strongest": 30, "kinetic_energy_and_motion": "O 95%; stretches Nb–O"}, {"frequency_cm-1": 626, "symmetry": "A2", "area_percent_of_strongest": "<1", "kinetic_energy_and_motion": "O 90%; stretches Nb–O"}, {"frequency_cm-1": 628, "symmetry": "B2", "area_percent_of_strongest": 3, "kinetic_energy_and_motion": "O 95%; stretches Nb–O"}, {"frequency_cm-1": 700, "symmetry": "B1", "area_percent_of_strongest": 5, "kinetic_energy_and_motion": "O 83%, Nb 17%; stretches Nb–O"}, {"frequency_cm-1": 731, "symmetry": "A1", "area_percent_of_strongest": 67, "kinetic_energy_and_motion": "O 100%; stretches Nb–O"}, {"frequency_cm-1": 837, "symmetry": "A2", "area_percent_of_strongest": 1, "kinetic_energy_and_motion": "O 97%; stretches Nb–O"}], "optical_modes_by_where_symmetry_allows_them": {"Raman": "8A2", "Raman and infrared": "7A1 + 9B1 + 9B2"}, "mean_electronic_permittivity": 4.82}, "structure": {"cell": {"a": 5.2, "b": 4.831, "c": 5.808}, "sites": [["In", "2a", 0, 0, 0], ["Nb", "2b", 0.5, 0, 0.3729], ["O", "4c", 0.1947, 0.2097, 0.2873], ["O", "4c", 0.3434, 0.7424, 0.5695]], "relaxed_in": "r²SCAN", "starting_structure": "a guess, made by putting other elements into a known structure and scaling its cell"}, "ground_state": {"method": "r²SCAN", "program": "dft", "energy_above_hull_meV_per_atom": 24, "magnetic_order": "none"}, "notes_on_the_results": {"notes": ["The line at 731 cm⁻¹ is 67% as strong as the strongest, so the calculation's error could make them change places.", "In the vibration at 411 cm⁻¹, with the largest move of an atom taken as 0.1 Å, the first-order changes of length include +0.01 to +0.03 Å for Nb–O (1.87 to 1.95 Å long, and changing most at 1.95) and −0.03 to +0.07 Å for In–O (2.13 to 2.20 Å long, and changing most at 2.17).", "For the three strongest lines, the sites with at least 15% of the kinetic energy are: O2 (69%) and O1 (31%) in the A1 line at 411 cm⁻¹; O1 (55%) and O2 (45%) in the A1 line at 731 cm⁻¹; Nb (60%), In (20%) and O2 (16%) in the B2 line at 211 cm⁻¹. An element's sites are numbered in the structure's order.", "The remaining notes are on the crystal's structure and ground state.", "The crystal lies 24 meV per atom above another structure of this formula, a measured one (COD 1524100) in space group P2/c."]}, "run_times": {"this_property": ["r²SCAN DFPT Γ-point phonons, permittivity and Born charges with their ground state (12 atoms, 72 k-points, further k-points of its own for the field's response): 25 s on 16 vCPUs (AMD EPYC).", "r²SCAN DFPT Raman tensors and χ⁽²⁾ with their ground state (12 atoms, 36 k-points, 4×4×4 k-mesh for the density and further k-points of its own for the field's response): 70 s on 16 vCPUs (AMD EPYC).", "Together these used 25 vCPU-minutes."]}}